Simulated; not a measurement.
{"formula": "TaNbFe4", "space_group": "F-43m", "property": "Bader charges", "method": {"name": "r²SCAN, with Bader's analysis of the density", "program": "our DFT code", "known_error": "In our tests on over 100 crystals, our DFT code's and VASP's mean charges of an element differed by 0.01 e in the median, and by about 0.3 e at most, in perchlorates, where our DFT code's match a calculation with all the electrons."}, "notes": ["A Bader charge is not an oxidation state: in a salt it's usually smaller, and in an alloy it also counts how the atoms share the space.", "Our own script averages the atoms' charges, and gives any maximum of the density on a bond between two like atoms of a non-metal or metalloid to those atoms.", "Electrons between the atoms, as in an electride, count as an atom's unless the density has a maximum there.", "The values leave out spin–orbit coupling.", "The remaining notes are on the crystal's structure and ground state.", "r²SCAN puts the magnetic metals Cr, Fe and Co too low in energy beside many of their compounds, so one that has been made can seem unstable, most of all where that element is among its competing phases.", "r²SCAN can give a metal moments that are too large, or that the real one lacks, and can choose the wrong order."], "structure": {"cell": {"a": 6.874}, "sites": [["Ta", "4a", 0, 0, 0], ["Nb", "4c", 0.25, 0.25, 0.25], ["Fe", "16e", 0.6249, 0.6249, 0.6249]], "relaxed_in": "r²SCAN", "starting_structure": "a calculated one from the Alexandria database"}, "values": {"mean_charges_e": {"Ta": 0.78, "Nb": 0.86, "Fe": -0.41}, "mean_basin_volumes_Å3": {"Ta": 15.6, "Nb": 14.7, "Fe": 12.7}}, "ground_state": {"method": "r²SCAN", "program": "our DFT code", "energy_above_hull_meV_per_atom": 6, "magnetic_order": "ferromagnetic"}, "run_times": {"this_property": ["Our DFT code, r²SCAN single point with Bader charges (6 atoms, 10×10×10 k-mesh, spin-polarised): 46 s on 4 vCPUs (AMD EPYC)."]}}